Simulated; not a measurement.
{"formula": "Mg2V2O7", "space_group": "C2/c", "property": "orbital make-up of the electronic states", "method": {"name": "r²SCAN, with Löwdin's projections of the states", "program": "our DFT code", "known_error": "In our tests on 61 crystals, our DFT code and VASP agreed within 0.05 eV on a centre and 1 point on a share nine times in ten, but another choice of orbitals often changes a share by 10 to 60% of itself, and typically moves a centre by 0.1 eV, or by 0.3 for an early metal's d and 0.7 for a metal's p."}, "notes": ["Our DFT code projects the states on free atoms' orbitals, made orthogonal by Löwdin's method, and our own script averages over energy, so counts and shares are approximate.", "A shell's centre is the mean energy of the middle 80% of its filled states, over all its element's atoms, and its marks are the means around their 10% and 90% points. Its count includes its share of the bonds, so a formally empty shell has one too.", "What a shell has below the lowest energy that is counted, as in the 2s bands of N, O and F, is left out, so its count can be short.", "Energies are from the valence-band top, and states are counted down to −12 eV. A shell may have gaps between its marks, so its centre is a mean and needn't be a level. Weight in a distant band can pull a mark far out, and the centre too.", "The shares of the highest filled and the lowest empty state are means over any states that are degenerate with them. Those within 0.3 eV can differ, since a flatter band nearby can outweigh that state.", "The rest of the states lies in shells that aren't named, such as most elements' outer s, or in no orbital, as between the atoms. Most metals' empty p shells aren't projected on, so their neighbours' counts and shares take in part of that weight.", "The remaining notes are on the crystal's structure and ground state.", "In our tests on thirteen oxides of pentavalent V, the gap in r²SCAN was from 13% narrower than the measured one to 30% wider, and more often wider."], "values": {"filled_shells": {"V 3d": {"electrons_per_atom": 2.9, "centre_eV": -3.03, "lower_mark_eV": -4.0, "upper_mark_eV": -1.7}, "O 2p": {"electrons_per_atom": 5.0, "centre_eV": -1.95, "lower_mark_eV": -3.7, "upper_mark_eV": -0.4}}, "shares_within_0.3_eV_of_the_valence_band_top_percent": {"O 2p": 97, "V 3d": 1, "the rest": 1}, "shares_within_0.3_eV_of_the_conduction_band_bottom_percent": {"V 3d": 73, "O 2p": 23, "the rest": 5}, "shares_of_the_highest_filled_state_percent": {"O 2p": 97, "V 3d": 2, "the rest": 1}, "shares_of_the_lowest_empty_state_percent": {"V 3d": 75, "O 2p": 20, "the rest": 6}}, "structure": {"cell": {"a": 7.51, "b": 8.291, "c": 10.124, "beta": 111.64}, "sites": [["Mg", "8f", 0.1764, 0.0742, 0.4792], ["V", "8f", 0.2413, 0.2609, 0.7926], ["O", "4e", 0, 0.6781, 0.25], ["O", "8f", 0.1112, 0.094, 0.1042], ["O", "8f", 0.2203, 0.2638, 0.3628], ["O", "8f", 0.2221, 0.4105, 0.1177]], "relaxed_in": "r²SCAN", "starting_structure": "a guess, made by putting other elements into another crystal's structure, and relaxing or resizing it with learned potentials"}, "ground_state": {"method": "r²SCAN", "program": "our DFT code", "energy_above_hull_meV_per_atom": 9, "magnetic_order": "none"}, "notes_on_the_results": {"notes": ["The remaining notes are on the crystal's structure and ground state.", "The crystal lies 9 meV per atom above another structure of this formula, a measured one (COD 9009746) in space group P2_1/c."]}, "run_times": {"this_property": ["Our DFT code, r²SCAN single point with density of states (22 atoms, 75 k-points, 726-point k-mesh for the density of states): 31 s on 16 vCPUs (AMD EPYC)."]}}